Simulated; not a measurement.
{"formula": "YAcCu2Ge2", "space_group": "P-3m1", "property": "plasma frequency and Fermi velocity", "method": {"name": "r²SCAN", "program": "The DFT code and BoltzTraP2 26.3.1", "known_error": "In our tests on 28 metals, its plasma frequencies missed the measured ones by 13% in the median and were mostly too high, most of all in the magnets Fe and FeSn, at 1.7 and 2.6 times the measured."}, "notes": ["BoltzTraP2 interpolated the bands from 564 irreducible k-points. The sums over the Fermi surface are at 300 K, without spin–orbit coupling. The plasma frequency is Drude's, unscreened. All electrons are taken to have one mean free path λ, which isn't calculated. Correlations that make electrons heavier are left out."], "values": {"plasma_frequency_eV": 2.46, "rms_fermi_velocity_1e5_m_per_s": 4.38, "resistivity_times_mean_free_path_1e-16_ohm_m2": 39.7, "lowest_plasma_frequency_eV": 1.68, "highest_plasma_frequency_eV": 2.77, "resistivity_times_mean_free_path_along_best_axis_1e-16_ohm_m2": 33.6, "resistivity_times_mean_free_path_along_worst_axis_1e-16_ohm_m2": 62.2}, "structure": {"cell": {"a": 4.284, "c": 8.071}, "sites": [["Y", "1a", 0, 0, 0], ["Ac", "1b", 0, 0, 0.5], ["Cu", "2d", "1/3", "2/3", 0.2153], ["Ge", "2d", "1/3", "2/3", 0.7736]], "relaxed_in": "r²SCAN", "starting_structure": "a calculated one from the Alexandria database"}, "ground_state": {"method": "r²SCAN", "program": "dft", "energy_above_hull_meV_per_atom": 0, "magnetic_order": "none"}, "notes_on_the_results": {"notes": ["The plasma frequency is 2.77 eV in the ab plane and 1.68 along c, with a root mean square of 2.46. On their own k-mesh, these sums have 0.26 states per eV and atom at the Fermi level.", "The resistivity times λ is 33.6 × 10⁻¹⁶ Ω m² in the ab plane and 62.2 along c, with a harmonic mean of 39.7."]}, "run_times": {"this_property": ["r²SCAN single point with band energies, 2 runs (6 atoms, 405 k-points): 36 s (bands at 84 k-points) and 37 s (bands at 192 k-points) on 4 vCPUs (Intel Xeon).", "r²SCAN single point with band energies, 3 runs (6 atoms, 405 k-points): from 18 s to 25 s (both of those: bands at 320 k-points) on 16 vCPUs (Intel Xeon), summing to 67 s.", "BoltzTraP2, band interpolation and Boltzmann transport, 3 runs (6 atoms, 6 bands): from 3 s (84 irreducible k-points) to 5 s (564 irreducible k-points) on 4 vCPUs (AMD EPYC), summing to 11 s.", "Together these used 23 vCPU-minutes."]}}